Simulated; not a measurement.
{"formula": "ZnInGaO4", "crystal": "ordered InGaZnO4", "space_group": "R3m", "property": "how much a point defect lowers the lattice thermal conductivity", "of": {"defect": "Au on Zn's site", "site": "3a (0, 0, -0.0004)", "charge": 1, "unpaired_electrons": 0, "guest's_distance_from_that_site_in_r²SCAN_Å": 0.42, "masses_amu": {"Au": 197.0, "Zn": 65.4}, "1e20_per_cm3_as_percent_of_the_atoms": 0.12}, "series": ["Defects on Zn's site in ordered InGaZnO4, at a charge of +1, as scatterers of heat", "Au on Zn's site in ordered InGaZnO4, at each charge, as a scatterer of heat", "Au on Zn's site in different crystals, at a charge of +1, as a scatterer of heat"], "method": {"programs": "VASP 6.6.1 for the forces, phono3py 4.13 for three-phonon scattering and the Boltzmann equation, FourPhonon 1.3 for four-phonon scattering, and our own scripts for the sum over the three lowest branches, isotope scattering (by Tamura's formula), relaxations, force constants and T-matrix", "steps": ["The defect's spin and starting structure were taken from a separate search of ours in VASP, among several structures. By that search's energies in r²SCAN, set against HSE06's band edges, this is its stable charge for Fermi levels from 0.68 to 2.04 eV above the valence-band top, in a gap of 3.03 eV.", "It was relaxed in r²SCAN in supercells of 63 and 175 sites, and from r²SCAN's structure in HSE06 and in PBEsol in 63, each at that method's own lattice constants, in a uniform background charge. Its distances and stretching constants are given for the large supercell in r²SCAN, and for the small one in the other two.", "In each of those, force constants were calculated for the guest and its first neighbours, and for any far-moved or spin-bearing atoms and their neighbours, by moves of ±0.02 Å, with symmetry used for equivalent atoms. In r²SCAN's small supercell that was done for the nearest 15 atoms, out to about the second neighbours, and every method takes the outer ones' part from there. HSE06 and PBEsol take the change from the small supercell to the large one from r²SCAN. Further out, to about 9 Å, the change in the force constants comes from the defect's strain and the pure crystal's third-order constants.", "Each phonon's rate of scattering is the T-matrix's, which holds to all orders for one defect in an endless crystal (after Mingo and others, 2010). It's averaged over the defect's orientations, multiplied by the concentration, and added to the phonon's other rates. A rate that is given for a frequency is a weighted mean over the phonons within about 12% of it, each scaled to it as the fourth power (or within about 20% and as the square, for the pure crystal's). So near a sharp resonance it can be far from the rate at that very frequency. Mass and bonds interfere, so their separate parts don't add up to the whole. A resonance here is a frequency at which one scattering channel's phase shift rises through an odd multiple of π/2, where that channel scatters as strongly as it can. It may be sharp or very broad, and is counted only if the shift goes on by at least 0.1π before it falls back. The shifts are found with the crystal's spectrum smoothed over about 0.2% of its highest frequency, so a resonance that needs a sharper feature of that spectrum, such as a flat band's edge, isn't counted. In 200 tests on coarser grids of frequencies and wavevectors, 96% gave the same result within 3%. In the others the lowest resonance moved by up to 60%, or was found on only one grid.", "The pure crystal was relaxed in each method, at 0 K and with no thermal expansion. HSE06's was relaxed in r²SCAN with the hybrid's change in the forces and stress added, as found in a supercell of 63 atoms.", "Its harmonic force constants come from moving each atom by ±0.02 Å, in r²SCAN in a supercell of 224 atoms. HSE06's and PBEsol's are those, plus the method's own difference from r²SCAN in 63 atoms. Each supercell has one k-point, away from Γ, and a cutoff of 420 eV. The dipoles' long-range part has VASP's Born charges in PBEsol, and the electronic permittivity in r²SCAN from our DFT code. It's multiplied by 1.07 in HSE06 and 0.89 in PBEsol, as fitted to their distant force constants.", "Its third- and fourth-order constants were fitted to the forces in small, randomly shaken supercells, in r²SCAN and in PBEsol. HSE06 has no fit of its own. It takes r²SCAN's, with the third order multiplied by 0.97, the ratio of the two methods' cubic forces in one shaken supercell.", "The conductivity is the lattice's alone, with three-phonon, four-phonon and natural isotope scattering, and is a mean over directions unless one is named. Relaxation times were summed over a mesh of 4,761 wavevectors, except in the three lowest branches, which our own script summed over 6,000 distinct ones that crowd towards Γ. There the three- and four-phonon rates are interpolated, with the three-phonon ones near Γ calculated on meshes two and four times as fine. For longer waves than were calculated, both are taken to fall as the square of the frequency. What the full solution of the Boltzmann equation adds to the relaxation times' result was taken from a mesh of 729 wavevectors, and the tunnelling between branches was added."], "known_error": "This method missed our pass mark against measurements at 300 K. For 11 impurities that give few free carriers, r²SCAN's added thermal resistivity is typically off by a factor of 1.6, either way, where the mark was 1.5. The worst three are off by 2.5 to 3, and the conductivity itself typically by 22%. Of 21 pairs of their samples that differ clearly, 15 are in the right order. A twelfth impurity gave no result. No oxide is in that check. It's much worse for dopants that give free carriers. For five in Si, 3C-SiC and GaN, the measured added resistivity is typically four times r²SCAN's, and can be far more, probably because the carriers' own scattering is left out. So these values aren't those of a crystal with that many free carriers. The change in the force constants is cut off beyond the nearest atoms, in every method alike. Against r²SCAN's own forces for a frozen sound wave, on ten dopants, that put the bonds' part of the scattering off by about 10% in the middle of the acoustic band, and by a typical factor of 1.5 (2.7 at worst) at the lowest frequencies tested, either way. Against published calculations of 12 defects, r²SCAN's added resistivity is within 40% for nine. For three shallow dopants it's about two to four times smaller than theirs, which we haven't explained."}, "results": {"r²SCAN": {"mean_conductivity_at_300_K_without_free_carriers_W_per_m_K": {"pure": 24.6, "1e17 per cm³": 24.6, "1e18 per cm³": 24.5, "1e19 per cm³": 23.1, "1e20 per cm³": 17.8, "1e21 per cm³": 9.74}, "defects_per_cm3_that_lower_it_by": {"a tenth": 1.9e+19, "half": 4.6e+20}, "with_1e20_defects_per_cm3": {"fall_at_300_K_percent": 28, "added_thermal_resistivity_at_300_K_m_K_per_kW": 16, "conductivity_at_300_K_with_part_of_the_scattering_W_per_m_K": {"the change of mass alone": 18.9, "the change of the bonds alone": 20.6}, "other_conductivities_W_per_m_K": {"across c, at 300 K": {"pure": 27.8, "with_defects": 19.3}, "along c, at 300 K": {"pure": 18.2, "with_defects": 14.8}, "at 200 K": {"pure": 43.5, "with_defects": 27.7}, "at 400 K": {"pure": 17.2, "with_defects": 13.3}, "at 600 K": {"pure": 10.6, "with_defects": 8.87}, "with boundaries that limit free paths to 20 nm, at 300 K": {"pure": 5.76, "with_defects": 4.63}, "with boundaries that limit free paths to 100 nm, at 300 K": {"pure": 10.4, "with_defects": 7.27}, "with boundaries that limit free paths to 1000 nm, at 300 K": {"pure": 17.0, "with_defects": 11.2}}, "below_which_half_of_the_heat_is_carried_by_relaxation_times_at_300_K": {"frequency_THz": {"pure": 1.7}, "free_path_nm": {"pure": 180}}, "mean_scattering_rates_of_phonons_at_300_K_per_ns": {"0.5 THz": {"by_the_defects": 0.04, "by_their_mass_alone": 0.023, "by_their_bonds_alone": 0.017, "in_the_pure_crystal": 1.8}, "1 THz": {"by_the_defects": 0.77, "by_their_mass_alone": 0.52, "by_their_bonds_alone": 0.3, "in_the_pure_crystal": 8.0}, "1.5 THz": {"by_the_defects": 6.1, "by_their_mass_alone": 5.2, "by_their_bonds_alone": 1.9, "in_the_pure_crystal": 21}, "2 THz": {"by_the_defects": 83, "by_their_mass_alone": 63, "by_their_bonds_alone": 6.6, "in_the_pure_crystal": 37}, "3 THz": {"by_the_defects": 74, "by_their_mass_alone": 43, "by_their_bonds_alone": 57, "in_the_pure_crystal": 130}, "4 THz": {"by_the_defects": 77, "by_their_mass_alone": 44, "by_their_bonds_alone": 55, "in_the_pure_crystal": 170}}}, "lowest_resonance": {"frequency_THz": 2.1}, "the_guest's_neighbours": [{"to": "1 O", "distance_Å": 2.02, "stretching_constant_eV_per_Å2": 12.4}, {"to": "3 O", "distance_Å": 2.04, "stretching_constant_eV_per_Å2": 10.6}, {"to": "1 O", "distance_Å": 2.52, "stretching_constant_eV_per_Å2": 1.2}], "Zn's_neighbours_in_the_pure_crystal": [{"to": "1 O", "distance_Å": 1.97, "stretching_constant_eV_per_Å2": 5.5}, {"to": "3 O", "distance_Å": 2.0, "stretching_constant_eV_per_Å2": 4.9}, {"to": "1 O", "distance_Å": 2.52, "stretching_constant_eV_per_Å2": -0.7}], "principal_stiffnesses_against_moving_that_atom_alone_eV_per_Å2": {"Au": [8.1, 30.8, 33.5], "Zn in the pure crystal": [10.4, 10.4, 11.0]}}, "HSE06": {"mean_conductivity_at_300_K_without_free_carriers_W_per_m_K": {"pure": 25.5, "1e17 per cm³": 25.5, "1e18 per cm³": 25.3, "1e19 per cm³": 23.7, "1e20 per cm³": 17.8, "1e21 per cm³": 9.63}, "defects_per_cm3_that_lower_it_by": {"a tenth": 1.5e+19, "half": 4e+20}, "with_1e20_defects_per_cm3": {"fall_at_300_K_percent": 30, "added_thermal_resistivity_at_300_K_m_K_per_kW": 17, "conductivity_at_300_K_with_part_of_the_scattering_W_per_m_K": {"the change of mass alone": 19.5, "the change of the bonds alone": 20.1}, "other_conductivities_W_per_m_K": {"across c, at 300 K": {"pure": 28.7, "with_defects": 19.2}, "along c, at 300 K": {"pure": 19.1, "with_defects": 15.0}, "at 200 K": {"pure": 44.8, "with_defects": 27.3}, "at 400 K": {"pure": 17.8, "with_defects": 13.3}, "at 600 K": {"pure": 11.0, "with_defects": 8.97}, "with boundaries that limit free paths to 20 nm, at 300 K": {"pure": 5.88, "with_defects": 4.66}, "with boundaries that limit free paths to 100 nm, at 300 K": {"pure": 10.7, "with_defects": 7.24}, "with boundaries that limit free paths to 1000 nm, at 300 K": {"pure": 17.4, "with_defects": 11.0}}, "below_which_half_of_the_heat_is_carried_by_relaxation_times_at_300_K": {"frequency_THz": {"pure": 1.7}, "free_path_nm": {"pure": 180}}, "mean_scattering_rates_of_phonons_at_300_K_per_ns": {"0.5 THz": {"by_the_defects": 0.044, "by_their_mass_alone": 0.022, "by_their_bonds_alone": 0.023, "in_the_pure_crystal": 1.7}, "1 THz": {"by_the_defects": 0.85, "by_their_mass_alone": 0.46, "by_their_bonds_alone": 0.4, "in_the_pure_crystal": 8.2}, "1.5 THz": {"by_the_defects": 6.8, "by_their_mass_alone": 4.4, "by_their_bonds_alone": 2.6, "in_the_pure_crystal": 20}, "2 THz": {"by_the_defects": 79, "by_their_mass_alone": 46, "by_their_bonds_alone": 11, "in_the_pure_crystal": 35}, "3 THz": {"by_the_defects": 76, "by_their_mass_alone": 39, "by_their_bonds_alone": 65, "in_the_pure_crystal": 120}, "4 THz": {"by_the_defects": 79, "by_their_mass_alone": 46, "by_their_bonds_alone": 49, "in_the_pure_crystal": 170}}}, "lowest_resonance": {"frequency_THz": 2.1}, "the_guest's_neighbours": [{"to": "3 O", "distance_Å": 2.01, "stretching_constant_eV_per_Å2": 12.1}, {"to": "1 O", "distance_Å": 2.03, "stretching_constant_eV_per_Å2": 10.8}, {"to": "1 O", "distance_Å": 2.51, "stretching_constant_eV_per_Å2": 1.2}], "Zn's_neighbours_in_the_pure_crystal": [{"to": "1 O", "distance_Å": 1.98, "stretching_constant_eV_per_Å2": 5.2}, {"to": "3 O", "distance_Å": 2.0, "stretching_constant_eV_per_Å2": 4.9}, {"to": "1 O", "distance_Å": 2.54, "stretching_constant_eV_per_Å2": -0.8}], "principal_stiffnesses_against_moving_that_atom_alone_eV_per_Å2": {"Au": [9.1, 35.4, 35.8], "Zn in the pure crystal": [10.7, 10.7, 10.9]}}, "PBEsol": {"mean_conductivity_at_300_K_without_free_carriers_W_per_m_K": {"pure": 23.3, "1e17 per cm³": 23.3, "1e18 per cm³": 23.1, "1e19 per cm³": 21.9, "1e20 per cm³": 16.9, "1e21 per cm³": 9.32}, "defects_per_cm3_that_lower_it_by": {"a tenth": 1.9e+19, "half": 4.8e+20}, "with_1e20_defects_per_cm3": {"fall_at_300_K_percent": 27, "added_thermal_resistivity_at_300_K_m_K_per_kW": 16, "conductivity_at_300_K_with_part_of_the_scattering_W_per_m_K": {"the change of mass alone": 18.0, "the change of the bonds alone": 19.6}, "other_conductivities_W_per_m_K": {"across c, at 300 K": {"pure": 26.2, "with_defects": 18.3}, "along c, at 300 K": {"pure": 17.5, "with_defects": 14.2}, "at 200 K": {"pure": 41.0, "with_defects": 26.3}, "at 400 K": {"pure": 16.3, "with_defects": 12.7}, "at 600 K": {"pure": 10.2, "with_defects": 8.53}, "with boundaries that limit free paths to 20 nm, at 300 K": {"pure": 5.48, "with_defects": 4.43}, "with boundaries that limit free paths to 100 nm, at 300 K": {"pure": 9.81, "with_defects": 6.94}, "with boundaries that limit free paths to 1000 nm, at 300 K": {"pure": 16.0, "with_defects": 10.7}}, "below_which_half_of_the_heat_is_carried_by_relaxation_times_at_300_K": {"frequency_THz": {"pure": 1.6}, "free_path_nm": {"pure": 190}}, "mean_scattering_rates_of_phonons_at_300_K_per_ns": {"0.5 THz": {"by_the_defects": 0.045, "by_their_mass_alone": 0.025, "by_their_bonds_alone": 0.02, "in_the_pure_crystal": 1.9}, "1 THz": {"by_the_defects": 0.87, "by_their_mass_alone": 0.57, "by_their_bonds_alone": 0.33, "in_the_pure_crystal": 8.4}, "1.5 THz": {"by_the_defects": 7.8, "by_their_mass_alone": 6.0, "by_their_bonds_alone": 2.1, "in_the_pure_crystal": 22}, "2 THz": {"by_the_defects": 90, "by_their_mass_alone": 86, "by_their_bonds_alone": 7.3, "in_the_pure_crystal": 40}, "3 THz": {"by_the_defects": 73, "by_their_mass_alone": 52, "by_their_bonds_alone": 55, "in_the_pure_crystal": 120}, "4 THz": {"by_the_defects": 69, "by_their_mass_alone": 35, "by_their_bonds_alone": 53, "in_the_pure_crystal": 190}}}, "lowest_resonance": {"frequency_THz": 2.0}, "the_guest's_neighbours": [{"to": "1 O", "distance_Å": 2.02, "stretching_constant_eV_per_Å2": 11.9}, {"to": "3 O", "distance_Å": 2.04, "stretching_constant_eV_per_Å2": 10.4}, {"to": "1 O", "distance_Å": 2.49, "stretching_constant_eV_per_Å2": 1.2}], "Zn's_neighbours_in_the_pure_crystal": [{"to": "1 O", "distance_Å": 1.97, "stretching_constant_eV_per_Å2": 5.4}, {"to": "3 O", "distance_Å": 2.0, "stretching_constant_eV_per_Å2": 4.7}, {"to": "1 O", "distance_Å": 2.52, "stretching_constant_eV_per_Å2": -0.7}], "principal_stiffnesses_against_moving_that_atom_alone_eV_per_Å2": {"Au": [7.5, 30.4, 33.7], "Zn in the pure crystal": [10.0, 10.0, 10.5]}}}, "agreement": "At 300 K, 1e20 of these defects per cm³ lower the mean conductivity by 28% in r²SCAN, 30% in HSE06 and 27% in PBEsol. So the methods agree closely on the added resistivity, whose largest value is 1.08 times the smallest. Beside that of the Zn that it replaces, the guest's mean stiffness is 127% higher in r²SCAN, 148% higher in HSE06 and 135% higher in PBEsol. In r²SCAN and PBEsol the change of mass alone scatters more than that of the bonds; in HSE06 the changes of mass and of the bonds scatter about equally. The lowest resonance is at 2.1 THz in r²SCAN, 2.1 THz in HSE06 and 2.0 THz in PBEsol.", "structure": {"host": {"cell_in_Å": {"r²SCAN": {"a": 3.317, "c": 25.809}, "HSE06": {"a": 3.313, "c": 25.837}, "PBEsol": {"a": 3.317, "c": 25.791}}, "sites_in_r²SCAN": [["Zn", "3a", 0.0, 0.0, -0.0004], ["In", "3a", 0.0, 0.0, 0.2153], ["Ga", "3a", 0.0, 0.0, 0.4313], ["O", "3a", 0.0, 0.0, 0.0973], ["O", "3a", 0.0, 0.0, 0.3548], ["O", "3a", 0.0, 0.0, 0.507], ["O", "3a", 0.0, 0.0, 0.9232]], "starting_structure": "a calculated one from the Materials Project"}, "the_guest's_place_in_r²SCAN_as_fractions_of_the_cell": [0.934, 0.067, 0.006], "nearby_atoms_in_r²SCAN_in_Å_from_the_guest_with_x_along_a_and_y_in_the_plane_of_a_and_b": [["Au", 0.0, 0.0, 0.0], ["O", 0.2, -0.11, -2.01], ["O", -1.45, -1.39, 0.35], ["O", 0.48, 1.95, 0.35], ["O", 0.16, -0.09, 2.04], ["O", 2.15, -1.24, 0.46], ["Ga", -1.42, -1.23, 2.4], ["Ga", 0.36, 1.84, 2.4], ["Zn", -1.35, 2.76, -0.17], ["Zn", -3.06, -0.21, -0.17], ["Ga", 2.06, -1.19, 2.33], ["O", -2.97, 1.72, 0.37]]}, "notes": {"on all the methods": ["These values are for this defect alone, spread at random, with no clusters or precipitates. The higher concentrations may be far more than the crystal can dissolve.", "A charged defect comes with free carriers or with other defects that balance its charge, and their own scattering is left out, as is any heat that carriers conduct. For a shallow dopant, the free carriers can scatter more than the dopant does.", "The charge's pull on the ions is included only within the supercell. In 16 tests in r²SCAN, carrying it on to 11 Å by Coulomb's law typically raised the added resistivity by about 10% (from −4 to +21%), so it's probably a little low here, unless other charges screen that pull. The rates at the lowest frequencies typically rose by half, and at most nearly threefold, while some others fell. In 56 more tests it moved the lowest resonance by over 10% in about a tenth, and at most by a factor of two.", "In r²SCAN the defect has less symmetry in the small supercell than in the large one. So where HSE06 and PBEsol split neighbours or stiffnesses that are alike in r²SCAN, that's probably their small supercell's doing.", "Spin–orbit coupling is left out.", "In r²SCAN, the added resistivity at 1e20 per cm³ changes by under 0.1% without the finest mesh of wavevectors, by relaxation times, and by 0.32% if the second neighbours' own force constants come from the strain alone.", "The real material's atoms are disordered, which scatters phonons strongly. This ordered model conducts much better, so a defect lowers its conductivity by a larger share.", "The pure crystal's own force constants and scattering rates were calculated once beforehand, in 1,491 core-hours, which the runs below leave out.", "VASP prints its BRMIX warning once in a charged cell's first, rough run, since that starts from neutral atoms' density. That one is harmless."]}, "run_times": ["r²SCAN relaxation in VASP (63 atoms): 1,033 s on 16 vCPUs (AMD EPYC).", "r²SCAN force constants in VASP, 3 runs (63 atoms): 2,442 to 2,701 s each on 16 vCPUs (AMD EPYC).", "the change in the force constants, and the supercell's stability, 4 runs: 1 to 2 s each on 4 vCPUs (AMD EPYC).", "r²SCAN relaxation in VASP, 2 runs (175 atoms): 914 to 1,665 s each on 32 vCPUs (AMD EPYC, Intel Xeon).", "r²SCAN force constants in VASP, 7 runs (175 atoms): 2,824 to 4,714 s each on 32 vCPUs (AMD EPYC, Intel Xeon).", "the T-matrix, and the Boltzmann equation in phono3py, 3 runs: 229 to 272 s each on 16 vCPUs (AMD EPYC, Intel Xeon).", "the scattering's phase shifts, for any resonances, 3 runs: 62 to 97 s each on 16 vCPUs (AMD EPYC, Intel Xeon).", "HSE06 relaxation in VASP (63 atoms): 1,637 s on 16 vCPUs (AMD EPYC).", "HSE06 force constants in VASP, 9 runs (63 atoms): 1,538 to 2,424 s each on 16 vCPUs (AMD EPYC, Intel Xeon).", "PBEsol relaxation in VASP (63 atoms): 200 s on 16 vCPUs (Intel Xeon).", "PBEsol force constants in VASP (63 atoms): 2,857 s on 16 vCPUs (AMD EPYC)."]}